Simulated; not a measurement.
{"formula": "Fr3UBr6", "space_group": "P2_1/c", "property": "orbital make-up of the electronic states", "method": {"name": "r²SCAN+U (U = 1 eV on uranium), with Löwdin's projections of the states", "program": "dft", "known_error": "We haven't tested it with a U on an f shell, and without a U another choice of orbitals often changes a share by 10 to 60% of itself, and typically moves a centre by 0.1 eV, or by 0.3 for an early metal's d and 0.7 for a metal's p."}, "notes": ["The DFT code projects the states on free atoms' orbitals, made orthogonal by Löwdin's method, and our own script averages over energy, so counts and shares are approximate.", "A shell's centre is the mean energy of the middle 80% of its filled states, over all its element's atoms, and its marks are the means around their 10% and 90% points. Its count includes its share of the bonds, so a formally empty shell has one too.", "Energies are from the valence-band top, and states are counted down to −12 eV, or −17 for U 6d and Br 4p. A shell may have gaps between its marks, so its centre is a mean and needn't be a level. Weight in a distant band can pull a mark far out, and the centre too.", "The U lowers the filled states of the shell that it acts on and raises the empty ones, so these figures depend on its size.", "In reality the 5f states of U are much changed by spin–orbit coupling and by correlation, which are left out, so their figures are only a rough guide.", "The shares of the highest filled and the lowest empty state are means over any states that are degenerate with them. Those within 0.3 eV can differ, since a flatter band nearby can outweigh that state.", "The d shell of U is wide enough to take in part of the neighbours' states, so its weight in the filled states can be too high.", "These states are calculated without spin–orbit coupling, which would split Br 4p.", "The remaining notes are on the crystal's structure and ground state.", "Nearly all the compounds of Fr from which the hull is built are copies of like elements' compounds, so a missing competing phase is likelier than usual.", "The ground state's moments on uranium are the spins alone, without the orbital moments that spin–orbit coupling brings. The real moments on uranium, and their order, may be quite different, or they may vanish.", "In our tests on UO₂, CeO₂ and CeF₃, the gap in r²SCAN+U was about 1 to 3 eV too narrow (against the measured gaps in Chen and Kaltsoyannis, J. Phys. Chem. C 126, 11426, 2022; Lukens et al., Chemical Science, 2023; and Itoh et al., Journal of Luminescence, 2009).", "With spin–orbit coupling a gap in r²SCAN+U is usually too narrow, so it needn't be nearer the real one than the gap without.", "r²SCAN+U can choose the wrong magnetic order, or give one to a crystal that really has none."], "caution": "Some of these results are doubtful; see the notes after them.", "values": {"filled_shells": {"U 6d": {"electrons_per_atom": 1.7, "centre_eV": null, "lower_mark_eV": null, "upper_mark_eV": -3.4}, "U 5f": {"electrons_per_atom": 3.2, "centre_eV": -0.07, "lower_mark_eV": -1.8, "upper_mark_eV": 0.0}, "Br 4p": {"electrons_per_atom": 5.6, "centre_eV": -3.19, "lower_mark_eV": -4.0, "upper_mark_eV": -2.7}}, "shares_within_0.3_eV_of_the_valence_band_top_percent": {"U 5f": 95, "Br 4p": 4}, "shares_within_0.3_eV_of_the_conduction_band_bottom_percent": {"U 5f": 20, "U 6d": 1, "Br 4p": 1, "the rest": 78}, "shares_of_the_highest_filled_state_percent": {"U 5f": 95, "Br 4p": 5}, "shares_of_the_lowest_empty_state_percent": {"the rest": 100}, "other_spins_edge_below_the_valence_band_top_eV": 2.53, "other_spins_edge_above_the_conduction_band_bottom_eV": 0.05, "top_and_bottom_have_opposite_spins": false}, "structure": {"cell": {"a": 8.522, "b": 9.247, "c": 14.62, "beta": 123.32}, "sites": [["Fr", "2a", 0, 0, 0], ["Fr", "4e", 0.2143, 0.0741, 0.7448], ["U", "2d", 0.5, 0, 0.5], ["Br", "4e", 0.1737, 0.169, 0.4543], ["Br", "4e", 0.2698, 0.7356, 0.4295], ["Br", "4e", 0.3969, 0.0531, 0.2766]], "relaxed_in": "r²SCAN+U (U = 1 eV on uranium)", "starting_structure": "a guess, made by putting other elements into another crystal's structure, with its cell estimated from like compounds, by learned potentials and a fit to DFT's volumes"}, "ground_state": {"method": "r²SCAN+U", "program": "dft", "energy_above_hull_meV_per_atom": 0, "magnetic_order": "ferromagnetic", "kind_of_order_is_decided_in_this_method": false}, "notes_on_the_results": {"notes": ["Part of U 6d lies far down, among the s bands, which pull its lower mark down to −15.4 eV, and can pull its centre too, which comes out at −5.28 eV, so neither is given as a value.", "The rest of the states lies in shells that aren't named, such as most elements' outer s, or in no orbital, as between the atoms. At the conduction-band bottom it is so large that the named shells are a poor description. Most metals' empty p shells aren't projected on, so their neighbours' counts and shares take in part of that weight.", "The remaining notes are on the crystal's structure and ground state.", "The magnetic order is undecided, since the lowest states are too close to rank with confidence. The spins lie 8.5 Å or more apart and hardly couple, so they would be paramagnetic at all but the lowest temperatures.", "The electrons with a U may settle in several states, and this is the lowest that a search found in this cell."]}, "run_times": {"this_property": ["r²SCAN+U single point with density of states (20 atoms, 3×3×3 k-mesh, 210-point k-mesh for the density of states, spin-polarised): 6.5 min on 16 vCPUs (Intel Xeon)."]}}